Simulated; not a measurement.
{"formula": "Ba2Al7Sn", "space_group": "P-4m2", "property": "plasma frequency and Fermi velocity", "method": {"name": "r²SCAN", "program": "The DFT code and BoltzTraP2 26.3.1", "known_error": "In our tests on 28 metals, its plasma frequencies missed the measured ones by 13% in the median and were mostly too high, most of all in the magnets Fe and FeSn, at 1.7 and 2.6 times the measured."}, "notes": ["BoltzTraP2 interpolated the bands from 3705 irreducible k-points. The sums over the Fermi surface are at 300 K, without spin–orbit coupling. The plasma frequency is Drude's, unscreened. All electrons are taken to have one mean free path λ, which isn't calculated. Correlations that make electrons heavier are left out."], "structure": {"cell": {"a": 4.689, "c": 11.182}, "sites": [["Ba", "2g", 0, 0.5, 0.2455], ["Al", "1a", 0, 0, 0], ["Al", "1b", 0.5, 0.5, 0], ["Al", "1c", 0.5, 0.5, 0.5], ["Al", "2g", 0, 0.5, 0.6344], ["Al", "2g", 0, 0.5, 0.8739], ["Sn", "1d", 0, 0, 0.5]], "relaxed_in": "r²SCAN", "starting_structure": "a calculated one from the Alexandria database"}, "values": {"plasma_frequency_eV": 4.53, "rms_fermi_velocity_1e5_m_per_s": 8.92, "resistivity_times_mean_free_path_1e-16_ohm_m2": 22.8, "lowest_plasma_frequency_eV": 1.81, "highest_plasma_frequency_eV": 5.4, "resistivity_times_mean_free_path_along_best_axis_1e-16_ohm_m2": 16.4, "resistivity_times_mean_free_path_along_worst_axis_1e-16_ohm_m2": 109}, "ground_state": {"method": "r²SCAN", "program": "dft", "energy_above_hull_meV_per_atom": 29, "magnetic_order": "none"}, "notes_on_the_results": {"notes": ["The plasma frequency is 5.40 eV in the ab plane and 1.81 along c, with a root mean square of 4.53. On their own k-mesh, these sums have 0.24 states per eV and atom at the Fermi level.", "The resistivity times λ is 16.4 × 10⁻¹⁶ Ω m² in the ab plane and 109 along c, with a harmonic mean of 22.8."]}, "run_times": {"this_property": ["r²SCAN single point with band energies (10 atoms, 196 k-points, bands at 40 k-points): 19 s on 4 vCPUs (AMD EPYC).", "r²SCAN single point with band energies, 11 runs (10 atoms, 196 k-points): from 7 s (bands at 92 k-points) to 42 s (bands at 1,852 k-points) on 16 vCPUs (AMD EPYC), summing to 3.8 min.", "BoltzTraP2, band interpolation and Boltzmann transport, 5 runs (10 atoms, 6 bands): from 6 s (40 irreducible k-points) to 23 s (1,386 irreducible k-points) on 4 vCPUs (AMD EPYC), summing to 52 s.", "BoltzTraP2, band interpolation and Boltzmann transport (10 atoms, 6 bands, 3,705 irreducible k-points): 1.8 min on 32 vCPUs (AMD EPYC).", "Together these used 2.0 vCPU-hours."]}}